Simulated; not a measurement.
{"formula": "TbAl3", "space_group": "R-3m", "property": "optical response and colour of a metal", "method": {"name": "r²SCAN", "program": "our DFT code", "known_error": "In our tests on 21 metals, its reflectance near 633 nm missed the measured one by 4 percentage points in the median, but by 19 to 28 in copper, TiN and AuAl₂, and in an earlier test by 38 in VN."}, "notes": ["The spectrum is that of independent particles, without local fields or spin–orbit coupling. The free electrons' damping isn't calculated, but taken as 0.1 eV. The transitions between bands are smeared by 0.1 eV, and their lifetimes, which would smooth peaks and dips, are left out.", "A reflectance is a flat surface's at normal incidence, and the colour is that of its mirror reflection in daylight. They and ε are means over polarisations. The film is free-standing and has that mean ε, and the sunlight is AM1.5G. The sphere is far smaller than the wavelength, and a value for a range is a mean over photon energy.", "The 4f electrons of Tb are held in the core, so every transition from or to them is missing.", "The lowest plasmon is taken as the first energy at which ε₁ rises through zero with an ε₂ under 2, or under 5 if that zero is sharp. The strongest peak of energy loss can lie far higher. Over 8 eV ε₁ often grazes zero, so the plasmon can be many eV wide, and another zero could have counted. Its energy hasn't been tested against measurement.", "The remaining notes are on the crystal's structure and ground state.", "Tb is calculated as trivalent, with its 4f electrons held in the core, so their moment and levels are left out. Its PAW file is pslibrary's, regenerated with an added f projector that was set by agreement with VASP."], "caution": "The crystal's structure or ground state is in some doubt; see the notes after the results.", "values": {"unscreened_plasma_energy_of_free_electrons_eV": 3.9, "least_unscreened_plasma_energy_over_polarisations_eV": 3.79, "polarisation_of_plasmon_and_onset": "none, as they are those of the mean ε", "lowest_plasmon_eV": 15.03, "interband_onset_eV": null, "reflectance_percent": {"450 nm": 61, "550 nm": 60, "633 nm": 61, "650 nm": 61}, "permittivity_at_633_nm": {"ε1": 0.41, "ε2": 32}, "interband_ε2": {"0.5 eV": 66, "0.75 eV": 45, "1 eV": 39, "1.25 eV": 31, "1.5 eV": 30, "2 eV": 31, "3 eV": 21, "5 eV": 7.9}, "colour_CIELAB": {"L*": 82, "a*": 1, "b*": -1, "C*": 1}, "sunlight_absorbed_by_an_opaque_piece_percent": 38, "daylight_through_a_10_nm_film_percent": 15, "width_of_hyperbolic_range_eV": 0.0, "absorption_of_a_small_sphere_in_water_um2_per_um3": {"400 to 700 nm": 10, "700 to 1350 nm": 4.1}, "mean_interband_ε2_from_800_to_2500_nm": 41}, "structure": {"cell": {"a": 6.101, "c": 35.823}, "sites": [["Tb", "3a", 0, 0, 0], ["Tb", "6c", 0, 0, 0.1307], ["Tb", "6c", 0, 0, 0.4001], ["Al", "9e", 0.5, 0, 0], ["Al", "18h", 0.1481, 0.8519, 0.7328], ["Al", "18h", 0.1632, 0.8368, 0.1997]], "relaxed_in": "r²SCAN", "starting_structure": "a calculated one from the Materials Project"}, "ground_state": {"method": "r²SCAN", "program": "our DFT code", "energy_above_hull_meV_per_atom": 15, "magnetic_order_without_4f_moments": "none"}, "notes_on_the_results": {"notes": ["The free electrons' plasma energy is 3.90 eV (3.8 across c and 4.1 along c). The mean ε₁ first rises through zero at 1.19 eV, but with an ε₂ of 34 that is too damped to count as a plasmon. The lowest zero that is sharp, or has little loss, is the plasmon at 15.03 eV.", "The mean ε₂ of the transitions between bands is already over 1 at 0.3 eV, the lowest energy that is looked at, so no onset is given. A clear window, in which it stays under 1 just above the plasmon, is looked for only where the plasmon lies under 5 eV.", "At 633 nm, by axis, ε is 1.3 + 34i across c and −1.4 + 29i along c.", "The absorption of a small sphere of it in water has no strong, clear peak between 0.5 and 5 eV, but rises to 61 μm² per μm³ by 5 eV. The sphere's plasmon needs ε₁ near −3.5 and a small ε₂.", "From 0.66 eV to 1.30 eV, ε₁ is negative for one polarisation and positive for another, and that is the widest of several such stretches. But to count as hyperbolic it has to be larger in size than ε₂ in both, and no such range is 0.05 eV wide. Within that stretch it comes nearest at 0.76 eV, where ε is 7.7 + 52i across c and −31 + 42i along c.", "The remaining notes are on the crystal's structure and ground state.", "The crystal lies 15 meV per atom above another structure of this formula, one from the Materials Project in space group P6_3/mmc."]}, "run_times": {"this_property": ["Our DFT code, r²SCAN single point with independent-particle optics (20 atoms, 196 k-points, 136 empty bands): 13 min on 16 vCPUs (AMD EPYC)."]}}